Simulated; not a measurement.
{"formula": "HgCdSe2", "space_group": "Pmn2_1", "property": "surface energy and band edges", "of": {"face": "(0 1 0)", "terminations": ["half a plane of HgSe, with HgSe at 1.26 Å beneath it as cut", "half a plane of HgSe, with CdSe at 2.50 Å beneath it as cut"]}, "method": {"name": "r²SCAN+rVV10 on a slab, with HSE06 for the band edges that are marked so", "program": "dft", "known_error": "In our tests on ten faces, ionisation energies were on average 0.4 eV off in HSE06 and 0.8 in r²SCAN, and up to 1.1 and 1.7 too low (MgO), and seven faces' affinities 0.3 and 0.4 eV off on average, and up to 0.9 and 1.2; the surface energy is untested."}, "notes": ["The cut leaves half of one plane on each side, and a face that ends in a whole plane can have very different values.", "The cut breaks 8.1 Hg–Se (2.66 Å) and 1.6 Cd–Se (2.64 Å) bonds per nm², for the two new faces together.", "The slab's two sides differ, so its energy and stress are their means, and any pair of numbers is in the order of the terminations.", "The slab is bare and stoichiometric. A learned potential (PET-OMat) chose its cut and starting positions, from which r²SCAN+rVV10 relaxed it, with its middle held. A reconstruction may have been missed.", "The remaining notes are on the crystal's structure and ground state.", "The ground state's two gaps alone don't show whether spin–orbit coupling has inverted the bands."], "caution": "Some of these results are doubtful; see the notes after them.", "structure": {"cell": {"a": 4.334, "b": 7.478, "c": 7.086}, "sites": [["Hg", "2a", 0, 0.085, 0], ["Cd", "2a", 0, 0.4171, 0.4987], ["Se", "2a", 0, 0.0841, 0.6236], ["Se", "2a", 0, 0.4206, 0.1254]], "relaxed_in": "r²SCAN+rVV10", "starting_structure": "a calculated one from the Alexandria database", "slab": {"atoms": 48, "thickness_A": 22.4, "surface_cell": {"a": 7.09, "b": 8.67, "gamma": 90.0}}}, "values": {"mean_surface_energy_J_per_m2": 0.41, "ionisation_energy_eV": [5.65, 6.06], "electron_affinity_eV": [5.5, 5.9], "ionisation_energy_hse06_eV": [5.93, 6.35], "electron_affinity_hse06_eV": [5.29, 5.7], "mean_tensile_surface_stress_averaged_over_directions_N_per_m": 0.2, "outer_atoms_move_out_from_slab_middle_A": [{"Hg": -0.86, "Se": 0.05}, {"Hg": -0.96, "Se": 0.31}]}, "ground_state": {"method": "r²SCAN+rVV10", "program": "dft", "energy_above_hull_meV_per_atom": 18, "magnetic_order": "none"}, "notes_on_the_results": {"notes": ["Relaxing moves Hg atoms by up to 1.2 Å, so the values are of a face that has rearranged, and may no longer end as it was cut.", "The values leave out spin–orbit coupling, which takes the crystal's gap from 0.15 to 0.07 eV, and can move both band edges. If it inverts the bands, the real face may have states that cross the gap.", "Another cut of this face gives 0.34 J/m², as the mean of its two sides.", "The remaining notes are on the crystal's structure and ground state.", "In r²SCAN+rVV10, a gap as narrow as this crystal's is often half the real one, or less."]}, "run_times": {"this_property": ["The learned potential PET-OMat, first guess at the structure, which DFT may not use (8 atoms): 7 s on 4 vCPUs (Intel Xeon).", "The learned potential PET-OMat, screening and relaxations of candidate slabs, 3 runs (at most 128 atoms): from 34 s (1 face) to 6.1 min (13 faces) on 16 vCPUs (AMD EPYC), summing to 7.4 min.", "r²SCAN+rVV10 relaxation in a fixed cell, 7 runs (cell with vacuum): from 26 s (24 atoms, 12 k-points, 4 steps) to 83 s (48 atoms, 12 k-points, 6 steps) on 16 vCPUs (AMD EPYC), summing to 6.2 min.", "r²SCAN+rVV10 single point, 10 runs (cell with vacuum): from 9 s (16 atoms, 28 k-points) to 1.8 min (48 atoms, 16 k-points) on 16 vCPUs (AMD EPYC), summing to 6.6 min.", "r²SCAN+rVV10 single point, 6 runs: from 18 s (8 atoms, 140 k-points) to 37 s (16 atoms, 80 k-points) on 4 vCPUs (AMD EPYC), summing to 2.3 min.", "r²SCAN+rVV10 single point with band energies, 3 runs (cell with vacuum): from 37 s (24 atoms, 28 k-points, bands at 26 k-points) to 86 s (48 atoms, 16 k-points, bands at 16 k-points) on 16 vCPUs (AMD EPYC), summing to 3.4 min.", "r²SCAN+rVV10 single point with band energies, 2 runs (8 atoms, bands at 1 k-point): 14 s (72 k-points) and 18 s (108 k-points) on 4 vCPUs (AMD EPYC).", "HSE06 single point, 4 runs: from 25 s (8 atoms, 72 k-points) to 1.8 min (32 atoms, 6 k-points, cell with vacuum) on 16 vCPUs (AMD EPYC), summing to 4.9 min.", "HSE06 single point with band energies (8 atoms, 72 k-points, bands at 4 k-points): 52 s on 16 vCPUs (AMD EPYC).", "Together these used 8.1 vCPU-hours.", "These runs were for 4 cuts of its faces together."]}}